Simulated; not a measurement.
{"formula": "PrRh2B2C", "space_group": "I4/mmm", "property": "plasma frequency and Fermi velocity", "method": {"name": "r²SCAN", "program": "Our DFT code and BoltzTraP2 26.3.1", "known_error": "In our tests on 28 metals, its plasma frequencies missed the measured ones by 13% in the median and were mostly too high, most of all in the magnets Fe and FeSn, at 1.7 and 2.6 times the measured."}, "notes": ["BoltzTraP2 interpolated the bands from 264 irreducible k-points. The sums over the Fermi surface are at 300 K, without spin–orbit coupling. The plasma frequency is Drude's, unscreened. All electrons are taken to have one mean free path λ, which isn't calculated. Correlations that make electrons heavier are left out.", "The remaining notes are on the crystal's structure and ground state.", "Pr is calculated as trivalent, with its 4f electrons held in the core, so their moment and levels are left out. Its PAW file is pslibrary's, regenerated with an added f projector that was set by agreement with VASP."], "structure": {"cell": {"a": 3.861, "c": 10.287}, "sites": [["Pr", "2a", 0, 0, 0], ["Rh", "4d", 0, 0.5, 0.25], ["B", "4e", 0, 0, 0.3541], ["C", "2b", 0, 0, 0.5]], "relaxed_in": "r²SCAN", "starting_structure": "a calculated one from the Materials Project"}, "values": {"plasma_frequency_eV": 4.61, "rms_fermi_velocity_1e5_m_per_s": 5.75, "resistivity_times_mean_free_path_1e-16_ohm_m2": 14.2, "lowest_plasma_frequency_eV": 4.26, "highest_plasma_frequency_eV": 4.77, "resistivity_times_mean_free_path_along_best_axis_1e-16_ohm_m2": 13.4, "resistivity_times_mean_free_path_along_worst_axis_1e-16_ohm_m2": 16.2}, "ground_state": {"method": "r²SCAN", "program": "our DFT code", "energy_above_hull_meV_per_atom": 0, "magnetic_order_without_4f_moments": "none"}, "notes_on_the_results": {"notes": ["The plasma frequency is 4.77 eV in the ab plane and 4.26 along c, with a root mean square of 4.61.", "The resistivity times λ is 13.4 × 10⁻¹⁶ Ω m² in the ab plane and 16.2 along c, with a harmonic mean of 14.2."]}, "run_times": {"this_property": ["Our DFT code, r²SCAN single point with band energies, 3 runs (6 atoms, 576 k-points): from 7 s (bands at 89 k-points) to 10 s (bands at 264 k-points) on 4 vCPUs (AMD EPYC), summing to 26 s.", "BoltzTraP2, band interpolation and Boltzmann transport, 2 runs (6 atoms, 6 bands): 10 s (89 irreducible k-points) and 10 s (264 irreducible k-points) on 4 vCPUs (AMD EPYC).", "Together these used 3.1 vCPU-minutes."]}}